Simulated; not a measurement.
{"formula": "Sb4Se3S3", "space_group": "Pmc2_1", "property": "point defect", "of": {"defect": "S vacancy", "site": ["S", "2b", 0.5, 0.4454, 0.2651]}, "method": {"name": "HSE06 supercell at one k-point, with the atoms held where r²SCAN+rVV10 left them after a search in PBEsol, and corrected for its size", "program": "VASP 6.6.1, with our DFT code for the band gap and the permittivities, and pydefect 0.10.1 for the correction", "known_error": "Seven anion vacancies' levels were 0.5 eV from measured ones on average."}, "notes": ["Charges from +2 to 0 were calculated, in a supercell of 60 atoms whose images lie 11.4 Å apart. There, at one mean-value k-point, away from Γ, VASP relaxed nine defect structures with PBEsol, and then, with r²SCAN+rVV10, the best at each charge that the defect held. A relaxation stops, often at its first step in the second functional, once it is predicted to gain under 4 meV more in the first or 8 meV in the second, and that gain is counted. One that runs out of steps may have up to 50 meV left. The size correction (after Kumagai and Oba) uses a static permittivity of 12 to 130 by axis. Of three sites it is on the one that is lowest at a charge of +2, by 0.14 and 0.16 eV in PBEsol. Its other charges were started only there, and on another site its levels may differ.", "The remaining notes are on the crystal's structure and ground state.", "Without spin–orbit coupling, a narrow gap in r²SCAN+rVV10 of a compound of Sb, Te, Hg or Tl can be too wide as well as too narrow."], "caution": "Some of these results are doubtful; see the notes after them.", "structure": {"cell": {"a": 3.913, "b": 11.407, "c": 11.611}, "sites": [["Sb", "2a", 0, 0.0885, 0], ["Sb", "2a", 0, 0.2937, 0.3222], ["Sb", "2b", 0.5, 0.2098, 0.6225], ["Sb", "2b", 0.5, 0.4212, 0.9395], ["Se", "2a", 0, 0.049, 0.6869], ["Se", "2a", 0, 0.3815, 0.5285], ["Se", "2b", 0.5, 0.1233, 0.4152], ["S", "2a", 0, 0.3099, 0.8472], ["S", "2b", 0.5, 0.1968, 0.0932], ["S", "2b", 0.5, 0.4454, 0.2651]], "relaxed_in": "r²SCAN+rVV10", "starting_structure": "a calculated one from the Materials Project"}, "values": {"host_band_gap_eV": 1.49, "stable_charges": [2, 0], "further_charges_may_be_stable": true, "transition_levels": [{"charges": "+2/0", "above_valence_band_eV": 1.09, "below_conduction_band_eV": 0.4}]}, "ground_state": {"method": "r²SCAN+rVV10", "program": "our DFT code", "energy_above_hull_meV_per_atom": 7, "magnetic_order": "none"}, "notes_on_the_results": {"notes": ["VASP then ran HSE06 on three of the defect's structures and on the perfect cell, with the atoms held. Those are the states that were stable in r²SCAN or might become so, and the hybrid hasn't tested any other charge. The valence-band top is the perfect cell's highest level, moved by r²SCAN's step from its k-point to the true top, and the gap of 1.5 eV is HSE06's by our DFT code. These values leave out spin–orbit coupling, which narrows the ground state's gap by 0.05 eV.", "As the Fermi level rises through the gap, the defect's charge seems to go from +2 to 0. (+2/0) lies 1.09 eV above the valence-band top and 0.40 eV below the conduction-band bottom. It takes more than one electron at once (negative U), and there the charge +1 lies 0.37 eV higher. No negative state was found to be stable in the gap.", "Counting from the valence-band top, the study from r²SCAN+rVV10's energies, in the same gap, has (+2/0) at 1.02 eV.", "At a charge of +2, its 3 nearest Sb (at first 2.53 to 2.69 Å away) move by 0.2 to 0.6 Å outwards. At a charge of 0, its 3 nearest Sb (at first 2.53 to 2.69 Å away) move by up to 0.3 Å outwards and 0.5 Å inwards.", "No run was made at a negative charge, since the search stops where PBEsol shows no level of the defect's own for more electrons, so such a state isn't ruled out.", "The study in r²SCAN has these doubts, which the hybrid hasn't tested. A separate search, for the crystal's doping limits, found this defect lower, with a formation energy at the valence-band top of 2.29 eV at a charge of −1 and 3.18 eV at −2, though perhaps on another site. So a stable charge or a level may be missing or wrong here."]}, "run_times": {"this_property": ["Our DFT code, r²SCAN single point, 2 runs (20 atoms): 11 s (20 k-points) and 1.7 min (90 k-points) on 4 vCPUs.", "Our DFT code, r²SCAN single point with band energies, 3 runs (20 atoms): from 8 s (48 k-points, bands at 4 k-points) to 37 s (20 k-points, bands at 60 k-points) on 16 vCPUs, summing to 73 s.", "Our DFT code, r²SCAN single point with band energies (20 atoms, 20 k-points, bands at 13 k-points): 23 s on 4 vCPUs (AMD EPYC 9R45).", "Our DFT code, HSE06 single point with band energies (20 atoms, 32 k-points, bands at 2 k-points): 2.9 min on 32 vCPUs (AMD EPYC).", "Our DFT code, r²SCAN DFPT Γ-point phonons, permittivity and Born charges with their ground state (20 atoms, 40 k-points, 160-point k-mesh for the density and further k-points of its own for the field's response): 13 s on one H100 GPU.", "Our DFT code, r²SCAN DFPT Γ-point phonons with their ground state (20 atoms, 162 k-points): 4.8 min on 16 vCPUs (AMD EPYC).", "pydefect, finite-size charge corrections, 10 runs: 2 to 4 s each on 4 vCPUs, summing to 33 s.", "Its runs, timed or not, include those on the perfect crystal, and the semilocal search for the defect's structures."]}}